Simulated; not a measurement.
{"material": "amorphous SiO₂/largely crystalline HfO₂ with an oxide layer of 50% Li and 50% Sc", "family": "dipole layers between amorphous silica and largely crystalline hafnia", "design": {"dopant": "Sc", "codopant": "Li", "share": 50}, "added_cations_1e14_per_cm2": {"Li": 3.63, "Sc": 3.63}, "method": "Learned potentials made this structure. NEP89 quenched the two films, and PET-MAD relaxed them, and then, with every mass set to 25 u, melted the middle of the stack at 5000 K, held it at 3200 K for 4.5 ps, cooled it to 1400 K in 9 ps and then to 100 K, and relaxed it. r²SCAN at 500 eV (PAW, Γ point, dipole correction) then relaxed it for up to 12 steps, towards 0.12 eV/Å. Atoms tagged 0 stayed where the potentials put them, and those tagged 2 moved as one body. The undoped stacks' and crystalline oxides' values were calculated beforehand in the DFT code, with the same PAW files. A threshold shift is the vacuum step of a blank, which is the same stack with a layer of HfO₂, less this stack's.", "check_against_measurements": "This method missed its check: for six elements, differences between mean shifts were 0.32 V off, where 0.25 was allowed and predicting no change gives 0.44. That supports a large change's direction, and not its size. The other quantities are unchecked. No measured shift was compared for Li. Measured with Sc alone, in other stacks: −0.05 V for a whole film of its oxide, with fixed charge taken out (Adachi et al., ECS Transactions 11(4), 157, 2007).", "limits": "There is no silicon channel, gate metal or fixed charge, and the layer was put at the interface by hand. The potentials have no explicit long-range electrostatics. PET-MAD's energies favour large dipoles more than r²SCAN's do, so it probably exaggerates differences between layers. The slab's free faces can set its gap. The melt's height is fixed by an assumed volume for each oxide, which the added thickness mostly repeats.", "note": "This is one small glass. Its step scatters from glass to glass by 0.6 to 1.2 V, depending on the layer, so only the mean of many is a prediction. A state's shares are as the DFT code divides it among the atoms, and another division would give other shares.", "zero_of_the_shifts": "The blank only adds HfO₂ to HfO₂, which should shift nothing, yet its vacuum step lies 0.26 ± 0.05 V from that of the stack with no layer, for an unknown cause. So the zero of these shifts is unsure by about that much, and those from the blank were mostly more negative than the measured ones.", "threshold_shift_of_all_cells_V": {"mean": -0.654, "standard_error": 0.082, "cells": 128, "mean_from_the_stack_with_no_layer": -0.389}, "r2SCAN": {"vacuum_step_hafnia_less_silica_eV": -1.761, "slab_gap_eV": 3.836, "highest_filled_state_shares": {"Si": 0.01, "O": 0.93, "Hf": 0.02, "Sc": 0.03, "Li": 0.01}, "lowest_empty_state_shares": {"Si": 0.0, "O": 0.4, "Hf": 0.59, "Sc": 0.0, "Li": 0.0}, "threshold_shift_V": 0.365, "largest_force_left_eV_per_angstrom": 0.087, "dopants": {"Li": {"effective_coordination_number": 3.44, "oxygen_bond_angstrom": 1.979, "share_of_its_oxygens_on_Si": 0.75, "share_of_its_oxygens_on_Hf": 0.25}, "Sc": {"effective_coordination_number": 4.43, "oxygen_bond_angstrom": 2.079, "share_of_its_oxygens_on_Si": 0.37, "share_of_its_oxygens_on_Hf": 0.68}}, "Si_O_Si_bridges": 42, "oxygens_on_one_Si": 12, "O_O_bonds": 0}, "structure_from_the_learned_potentials": {"cell_angstrom": [10.5, 10.5, 28.0], "elements": "Si O O Si O O O O O O O O O O Si O O O O Si O Si O Si O O O Si O O Si O Si Si O O O O O Si O O Si Si Si Si Si O O O O O O Si Si O O O Si Si Si Si O O O O O O Si Si O O O O Hf O O Hf Hf O O Hf O O O O O Hf Hf O O Hf Hf O O Hf O O O O O Hf O O O Hf Hf Hf O O Hf O O O Hf O O O O O O O O Hf O Hf Hf Hf Hf O O O O O O O O Hf Hf Hf Hf O O O O Sc Sc Li O O O O Sc Li O Sc Li Li O O", "tags": "1001111100110100100000001010110110011001000101000001100100111100111110012212212222211111122211212111212122211212122211221122112121112212122211111111111111111111", "positions_angstrom": [[5.902, 5.865, 9.768], [6.033, 1.217, 6.291], [3.886, 8.082, 8.607], [6.031, 8.087, 15.449], [10.189, 0.56, 13.093], [1.078, 6.271, 11.835], [9.952, 0.346, 10.153], [6.831, 4.668, 10.481], [4.447, 2.524, 8.018], [1.002, 2.716, 5.254], [3.253, 2.664, 12.463], [8.07, 2.663, 11.783], [8.086, 0.843, 7.977], [1.622, 7.836, 9.806], [3.244, 1.565, 8.547], [6.092, 9.52, 7.823], [1.153, 3.631, 11.54], [9.304, 9.105, 8.026], [6.905, 5.936, 6.02], [1.547, 9.244, 5.858], [5.449, 5.414, 8.27], [9.769, 4.477, 8.487], [0.288, 3.91, 7.387], [2.596, 6.413, 5.981], [6.478, 8.238, 12.184], [10.462, 9.365, 5.579], [7.853, 9.579, 10.186], [6.982, 0.121, 6.993], [4.899, 8.501, 14.373], [4.728, 6.026, 10.846], [2.14, 1.703, 5.869], [9.303, 4.897, 11.585], [6.678, 8.588, 10.64], [4.805, 9.402, 8.794], [7.857, 9.764, 5.925], [8.91, 3.448, 9.399], [2.933, 8.08, 12.244], [8.753, 5.523, 7.797], [1.642, 5.239, 5.383], [2.147, 2.323, 11.327], [5.622, 3.816, 6.118], [9.032, 7.354, 5.962], [8.516, 5.862, 6.233], [7.272, 2.493, 13.184], [4.952, 2.414, 6.467], [0.16, 0.043, 11.66], [9.152, 8.893, 6.391], [4.192, 6.049, 5.962], [2.104, 0.169, 5.317], [2.278, 7.878, 5.276], [9.487, 4.816, 5.372], [2.872, 2.307, 9.91], [1.596, 0.837, 11.479], [5.515, 5.344, 6.634], [2.284, 7.912, 8.358], [5.301, 9.446, 10.313], [2.138, 6.531, 7.536], [2.01, 1.713, 7.505], [8.837, 10.27, 9.094], [1.57, 7.807, 11.431], [0.352, 5.03, 11.112], [8.237, 3.927, 10.806], [3.814, 0.082, 8.385], [1.738, 9.137, 7.462], [0.302, 5.214, 9.519], [0.462, 8.939, 11.78], [6.761, 7.251, 9.697], [7.44, 1.031, 13.817], [4.408, 2.08, 13.49], [0.465, 4.179, 5.797], [3.65, 2.209, 5.52], [4.342, 3.018, 14.816], [7.018, 10.089, 22.679], [1.77, 3.078, 22.697], [8.039, 0.432, 15.647], [1.77, 10.082, 22.685], [4.213, 6.575, 22.746], [1.833, 8.063, 18.513], [5.642, 3.078, 21.205], [9.457, 3.082, 22.743], [7.017, 3.085, 22.673], [0.397, 10.083, 21.213], [9.459, 6.585, 22.737], [9.396, 6.187, 15.286], [8.231, 2.622, 18.73], [9.488, 4.85, 17.867], [6.351, 6.537, 15.537], [4.276, 4.867, 18.536], [6.569, 8.254, 18.544], [1.77, 6.585, 22.695], [4.213, 3.072, 22.741], [0.399, 3.084, 21.222], [1.025, 4.807, 18.472], [0.369, 2.96, 19.156], [9.782, 4.832, 20.927], [6.591, 1.34, 18.394], [1.806, 8.33, 20.733], [0.464, 6.634, 19.203], [2.381, 10.184, 15.174], [5.717, 2.651, 12.671], [7.054, 8.332, 20.728], [9.452, 7.912, 16.211], [9.78, 8.334, 20.921], [8.239, 7.726, 17.791], [1.809, 4.835, 20.74], [8.312, 8.333, 22.31], [3.062, 1.325, 22.318], [9.866, 1.452, 18.1], [0.784, 7.916, 16.912], [7.056, 4.84, 20.724], [2.376, 1.018, 18.648], [4.213, 10.075, 22.743], [5.864, 6.38, 19.025], [9.459, 10.083, 22.736], [8.309, 1.333, 22.307], [7.053, 1.333, 20.721], [0.566, 10.379, 19.036], [5.844, 10.105, 19.125], [9.781, 1.336, 20.923], [4.526, 1.326, 20.922], [8.246, 0.21, 17.897], [2.828, 3.486, 18.541], [4.531, 4.829, 20.93], [3.062, 8.325, 22.319], [7.178, 4.383, 16.774], [5.77, 4.682, 15.133], [8.309, 4.832, 22.31], [2.717, 3.065, 16.257], [5.643, 10.078, 21.21], [5.741, 3.292, 19.034], [6.236, 0.95, 16.481], [2.919, 6.342, 18.497], [1.806, 1.337, 20.733], [4.529, 8.326, 20.928], [1.222, 1.545, 17.109], [7.019, 6.584, 22.689], [3.037, 9.697, 18.162], [0.4, 6.583, 21.218], [5.648, 6.579, 21.216], [3.065, 4.826, 22.323], [7.71, 4.52, 18.643], [7.434, 8.928, 15.266], [1.312, 4.503, 16.562], [4.931, 5.441, 13.503], [9.306, 2.036, 16.142], [4.734, 7.179, 12.589], [9.107, 4.375, 15.874], [1.936, 3.873, 13.43], [1.636, 2.555, 14.675], [4.506, 0.538, 13.811], [7.494, 3.7, 14.27], [9.791, 9.875, 15.677], [0.736, 0.743, 14.922], [6.105, 9.892, 13.347], [3.779, 1.496, 17.205], [4.067, 10.311, 16.12], [3.233, 9.545, 13.575], [5.118, 4.414, 11.892], [4.326, 4.643, 16.614], [5.415, 8.608, 16.898]]}, "structure_after_r2SCAN": {"cell_angstrom": [10.5, 10.5, 28.0], "elements": "Si O O Si O O O O O O O O O O Si O O O O Si O Si O Si O O O Si O O Si O Si Si O O O O O Si O O Si Si Si Si Si O O O O O O Si Si O O O Si Si Si Si O O O O O O Si Si O O O O Hf O O Hf Hf O O Hf O O O O O Hf Hf O O Hf Hf O O Hf O O O O O Hf O O O Hf Hf Hf O O Hf O O O Hf O O O O O O O O Hf O Hf Hf Hf Hf O O O O O O O O Hf Hf Hf Hf O O O O Sc Sc Li O O O O Sc Li O Sc Li Li O O", "tags": "1001111100110100100000001010110110011001000101000001100100111100111110012212212222211111122211212111212122211212122211221122112121112212122211111111111111111111", "positions_angstrom": [[5.858, 5.854, 9.77], [6.033, 1.217, 6.291], [3.886, 8.082, 8.607], [5.584, 8.0, 15.422], [9.964, 0.485, 13.024], [0.973, 6.26, 11.825], [9.889, 0.363, 10.117], [6.771, 4.649, 10.442], [4.447, 2.524, 8.018], [1.002, 2.716, 5.254], [2.994, 2.694, 12.481], [7.877, 2.68, 11.802], [8.086, 0.843, 7.977], [1.558, 7.826, 9.77], [3.244, 1.565, 8.547], [6.092, 9.52, 7.823], [0.969, 3.581, 11.449], [9.304, 9.105, 8.026], [6.905, 5.936, 6.02], [1.547, 9.244, 5.858], [5.449, 5.414, 8.27], [9.769, 4.477, 8.487], [0.288, 3.91, 7.387], [2.596, 6.413, 5.981], [6.362, 8.198, 12.196], [10.462, 9.365, 5.579], [7.835, 9.534, 10.195], [6.982, 0.121, 6.993], [4.57, 8.415, 14.257], [4.642, 5.988, 10.801], [2.14, 1.703, 5.869], [9.202, 4.897, 11.579], [6.636, 8.568, 10.669], [4.805, 9.402, 8.794], [7.857, 9.764, 5.925], [8.907, 3.445, 9.414], [2.815, 8.081, 12.165], [8.753, 5.523, 7.797], [1.642, 5.239, 5.383], [1.992, 2.292, 11.278], [5.622, 3.816, 6.118], [9.032, 7.354, 5.962], [8.516, 5.862, 6.233], [6.989, 2.489, 13.148], [4.952, 2.414, 6.467], [0.03, 0.005, 11.619], [9.152, 8.893, 6.391], [4.192, 6.049, 5.962], [2.104, 0.169, 5.317], [2.278, 7.878, 5.276], [9.487, 4.816, 5.372], [2.835, 2.264, 9.925], [1.464, 0.808, 11.479], [5.515, 5.344, 6.634], [2.284, 7.912, 8.358], [5.29, 9.463, 10.314], [2.138, 6.531, 7.536], [2.01, 1.713, 7.505], [8.79, 10.249, 9.086], [1.453, 7.787, 11.382], [0.242, 5.032, 11.091], [8.156, 3.91, 10.796], [3.814, 0.082, 8.385], [1.738, 9.137, 7.462], [0.255, 5.262, 9.51], [0.326, 8.899, 11.725], [6.712, 7.239, 9.718], [7.141, 1.015, 13.78], [4.131, 2.014, 13.461], [0.465, 4.179, 5.797], [3.65, 2.209, 5.52], [3.999, 2.87, 14.841], [6.358, 10.012, 22.62], [1.11, 3.001, 22.637], [7.55, 0.386, 15.64], [1.11, 10.005, 22.625], [3.553, 6.498, 22.686], [1.211, 7.989, 18.465], [4.982, 3.001, 21.145], [8.797, 3.005, 22.683], [6.357, 3.008, 22.613], [-0.263, 10.006, 21.153], [8.799, 6.508, 22.677], [8.863, 6.133, 15.288], [7.635, 2.535, 18.733], [8.911, 4.77, 17.858], [5.862, 6.45, 15.579], [3.699, 4.831, 18.446], [6.006, 8.186, 18.511], [1.11, 6.508, 22.635], [3.553, 2.996, 22.681], [-0.261, 3.007, 21.162], [0.449, 4.736, 18.4], [-0.213, 2.882, 19.099], [9.122, 4.756, 20.868], [5.98, 1.278, 18.337], [1.146, 8.253, 20.673], [-0.157, 6.563, 19.144], [2.046, 10.079, 15.136], [5.434, 2.618, 12.636], [6.394, 8.255, 20.668], [8.868, 7.862, 16.168], [9.121, 8.257, 20.862], [7.682, 7.656, 17.785], [1.149, 4.758, 20.68], [7.652, 8.256, 22.25], [2.402, 1.248, 22.258], [9.292, 1.385, 18.062], [0.212, 7.866, 16.852], [6.396, 4.763, 20.664], [1.795, 0.917, 18.625], [3.553, 9.998, 22.684], [5.228, 6.334, 18.967], [8.799, 10.006, 22.676], [7.649, 1.256, 22.247], [6.393, 1.256, 20.662], [-0.038, 10.286, 18.988], [5.231, 10.039, 19.063], [9.121, 1.259, 20.863], [3.866, 1.249, 20.862], [7.662, 0.155, 17.863], [2.246, 3.452, 18.472], [3.871, 4.752, 20.87], [2.402, 8.248, 22.259], [6.626, 4.252, 16.757], [5.308, 4.592, 15.111], [7.649, 4.756, 22.25], [2.228, 2.974, 16.241], [4.983, 10.002, 21.151], [5.122, 3.22, 18.976], [5.68, 0.82, 16.411], [2.281, 6.247, 18.414], [1.146, 1.26, 20.674], [3.87, 8.25, 20.868], [0.697, 1.434, 17.061], [6.359, 6.507, 22.629], [2.466, 9.602, 18.164], [-0.26, 6.506, 21.158], [4.988, 6.502, 21.156], [2.405, 4.749, 22.264], [7.137, 4.422, 18.615], [6.997, 8.84, 15.29], [0.68, 4.33, 16.49], [4.577, 5.362, 13.45], [8.734, 2.015, 16.17], [4.565, 7.127, 12.532], [8.643, 4.3, 15.863], [1.566, 3.696, 13.398], [1.26, 2.407, 14.639], [4.189, 0.46, 13.675], [7.134, 3.683, 14.258], [9.313, 9.864, 15.663], [0.37, 0.574, 14.882], [5.758, 9.851, 13.249], [3.276, 1.426, 17.268], [3.652, 10.242, 16.191], [2.984, 9.46, 13.551], [4.757, 4.346, 11.843], [3.739, 4.601, 16.522], [4.898, 8.539, 16.832]]}, "run_times": ["melt and quench of 2 cells with the learned potential PET-MAD, 64 runs (160 atoms): 2,253 to 5,041 s each on 4 vCPUs (AMD EPYC, Intel Xeon).", "r²SCAN relaxation, 128 runs (160 atoms): 98 to 742 s each on 16 vCPUs (AMD EPYC, Intel Xeon).", "HSE06 single point, 4 runs (160 atoms): 437 to 565 s each on 16 vCPUs (AMD EPYC)."]}